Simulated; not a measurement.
{"formula": "SbSe2", "space_group": "P-3m1", "property": "Mössbauer parameters", "of": {"nucleus": "121Sb"}, "method": {"name": "r²SCAN+rVV10", "program": "dft", "known_error": "In our tests its isomer shifts missed 16 measured ones by 0.5 mm/s on average, and its quadrupole couplings missed 83 measured ones of various elements, three of them Sb's, by 10% in the median."}, "notes": ["The parameters are for atoms at rest. Velocities are for the γ ray of 37.13 keV. The coupling is eQVzz, for the ground level's tabulated quadrupole moment Q of −543 mb (Stone, IAEA, INDC(NDS)-0833, 2021).", "The isomer shift is against InSb, from the density at the nucleus by a straight line that is fitted to the measured shifts of 16 sites. In our tests that line put InSb itself at +0.47 mm/s, and not at zero. How well it ranks similar crystals hasn't been tested.", "Spin–orbit coupling is left out, which can move the gradients at and beside Sb. In our tests it moved some heavy elements' by next to nothing, and Bi's in Bi₂Se₃ by over half."], "structure": {"cell": {"a": 3.845, "c": 6.219}, "sites": [["Sb", "1a", 0, 0, 0], ["Se", "2d", "1/3", "2/3", 0.2679]], "relaxed_in": "r²SCAN+rVV10", "starting_structure": "a calculated one from the Alexandria database"}, "values": {"sites": {"Sb": {"isomer_shift_mm_per_s": -3.83, "quadrupole_coupling_mm_per_s": -0.99, "Vzz_1e21_V_per_m2": 2.25, "asymmetry": 0, "Vzz_axis": "along c"}}}, "ground_state": {"method": "r²SCAN+rVV10", "program": "dft", "energy_above_hull_meV_per_atom": 57, "magnetic_order": "none"}, "notes_on_the_results": {"notes": ["By Löwdin's projections, Sb's valence shell holds 1.76 s and 2.54 p electrons, of which the p orbital along the axis of Vzz holds 0.83 electrons, and the two across it 0.86 each on average. These counts move charge from anions to cations, so they compare only between sites with like neighbours, and to about 0.03 electron. In our tests an imbalance of under 0.2 electron followed the gradient poorly. In a few test crystals an s electron was worth about −19 mm/s of shift, and a p electron +1.", "The remaining notes are on the crystal's structure and ground state.", "The crystal lies 57 meV per atom above another structure of this formula, one built by analogy with a form of BiSe₂, in space group C2/m."]}, "run_times": {"this_property": ["r²SCAN+rVV10 single point with electric field gradients, 2 runs (3 atoms): 8 s (5,733 k-points) and 16 s (15,138 k-points) on 16 vCPUs (AMD EPYC).", "r²SCAN+rVV10 single point (3 atoms, 3,179 k-points): 20 s on 4 vCPUs (AMD EPYC).", "Together these used 7.7 vCPU-minutes."]}}